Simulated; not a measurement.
{"formula": "PtVSe4", "space_group": "Cm", "property": "band gap", "method": {"name": "HSE06, without phonons or spin–orbit coupling", "program": "dft", "known_error": "In our tests on 44 magnetic insulators of 3d metals, HSE06 missed the measured gap, mostly an edge of absorption, by 0.7 eV on average, and was usually too wide."}, "notes": ["The least direct gap is taken within one spin.", "HSE06's band edges were sought on its k-mesh, at points where the ground state's bands lie at or near their edges, and where its own levels pointed to a narrower gap. So a place that symmetry doesn't fix is usually taken from those bands, and is only rough.", "HSE06 can open a false gap in a magnetic chalcogenide, pnictide or intermetallic compound of V, Cr, Fe, Co or Ni that is really a metal, or make a real gap far too wide: in one of our tests three times the measured one.", "HSE06 with spin–orbit coupling isn't set up here for magnets.", "Spin–orbit coupling, which is left out, may change this gap.", "Coordinates of k are in the reciprocal axes of the conventional cell.", "The remaining notes are on the crystal's structure and ground state.", "r²SCAN+rVV10 can choose the wrong magnetic order, or give one to a crystal that really has none."], "values": {"band_gap_eV": 0.7, "gap_type": "indirect", "valence_top_at": "near k = (0.16, 0.01, −0.16)", "conduction_bottom_at": "near k = (0, 0.49, 0)", "least_direct_gap_eV": 1.14, "least_direct_gap_at": "near k = (0, 0.04, 0)", "band_gap_with_spin_orbit_eV": null}, "structure": {"cell": {"a": 12.399, "b": 3.594, "c": 5.891, "beta": 100.22}, "sites": [["Pt", "2a", 0, 0, 0], ["V", "2a", 0.4957, 0, 0.5766], ["Se", "2a", 0.1052, 0, 0.4051], ["Se", "2a", 0.3929, 0, 0.1501], ["Se", "2a", 0.6331, 0, 0.9112], ["Se", "2a", 0.8625, 0, 0.6248]], "relaxed_in": "r²SCAN+rVV10", "starting_structure": "a calculated one from the Alexandria database"}, "ground_state": {"method": "r²SCAN+rVV10", "program": "dft", "energy_above_hull_meV_per_atom": 49, "band_gap_eV": 0.31, "band_gap_with_spin_orbit_eV": 0.24, "magnetic_order": "ferromagnetic"}, "notes_on_the_results": {"notes": ["Both edges belong to the majority spin."]}, "run_times": {"this_property": ["HSE06 single point with band energies, 2 runs (6 atoms, 72 k-points, bands at 13 k-points, spin-polarised): 45 to 53 s each on 16 vCPUs (AMD EPYC).", "PBEsol+U single point, 2 runs (6 atoms, 25 k-points, spin-polarised): 9 s each on 4 vCPUs (AMD EPYC).", "PBEsol+U search for the lowest filling of the orbitals (6 atoms, 25 k-points, spin-polarised, light settings): 36 s on 4 vCPUs (AMD EPYC).", "Together these used 30 vCPU-minutes."]}}